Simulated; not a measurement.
{"material": "MgRh on 3C-SiC(110)", "family": "contacts to silicon carbide", "design": {"semiconductor": "3C-SiC", "face": "(110)", "contact": "MgRh"}, "name": "MgRh on 3C-SiC(110)", "semiconductor": "3C-SiC", "semiconductor_face": "(110)", "contact": "MgRh", "contact_structure": "relaxed from COD 1539836", "contact_space_group": "Pm-3m", "spin": "none, so any magnetic order is left out", "terminating_element": null, "segregated_element": null, "method": "Periodic cells of alternating semiconductor and contact, each with two interfaces and its own orientation of the contact, which takes the strain. The learned potential PET-MAD chose each cell's endings and arrangement. Our DFT code then relaxed all but the semiconductor's middle in r²SCAN (PAW, 480 eV). A barrier joins r²SCAN's Fermi level to the bulk's HSE06 band edges through the electrostatic potential in that middle, with spin–orbit coupling in the valence edge. It and the interface energy are means of the cell's two interfaces. The interface energy is against the bulk semiconductor and the strained contact, whose strain energy is the learned potential's, at the chemical potentials given, which are in the middle of any range that is left free, and against the pure element for any added atoms. That with no reservoir has each cell at the potentials that favour it least, of those that the two crystals allow. A relaxation has settled once its forces are under 0.12 eV/Å and the next step promises under 0.03 eV, or once they are under 0.35 eV/Å and two steps have gained under 0.03 eV.", "check_against_measurements": {"summary": "This method failed its comparison with measurements on such contacts. Against 8 published barriers of cleanly laid or reacted contacts on bare 6H-SiC, it was 0.39 eV off (root mean square), and 0.18 eV too high on average. Seven more, on oxygen-covered 3C-SiC, were 0.71 eV too low. Over all 15, the difference between two contacts was 0.51 eV off, which is worse than the 0.41 eV of predicting none, and had the right sign in only 12 of 23 pairs that differ by 0.2 eV or more. Most compounds, and interface energies, are unchecked. The calculated gaps are 0.11 to 0.14 eV under the measured ones in Hara's thesis (Kyoto University). So these values are this method's, and aren't known to be a real contact's.", "properties": {}}, "notes": ["every interface is clean and at 0 K; the search lets the outer 3 to 4 Å of each crystal mix, which for a reactive metal can take up most or all of the contact, as that may be only 11 Å thick", "the search is short and can miss the lowest arrangement, and the barriers have no image lowering or band bending", "the k-mesh is shifted to leave out the zone's centre, so states at a band's very edge aren't sampled; a negative barrier means that the Fermi level lies in the band, and its size is rough", "VASP supplied the band edges' small steps from the k-mesh to the true extrema, and the spin–orbit shift"], "electron_barrier_eV": 0.68, "hole_barrier_eV": 1.54, "hse06_band_gap_eV": 2.22, "interface_energy_J_per_m2": 0.94, "interface_energy_with_no_reservoir_J_per_m2": 1.33, "values_are": "means over the cells", "cells_without_a_result": 0, "barrier_standard_error_eV": 0.19, "barrier_standard_error_is": "from the 0.27 eV by which such a contact's cells usually scatter", "chemical_potentials_against_the_elements_eV": {"Si": -0.36, "C": -0.36, "Mg": -0.47, "Rh": -0.47}, "cells": [{"contact_face": "(110)", "contact_strains_percent": [-0.4, -0.4], "area_angstrom2": 26.8, "formula": "C24Mg14Rh14Si24", "electron_barrier_eV": 0.74, "hole_barrier_eV": 1.48, "interface_energy_J_per_m2": 1.11, "k_mesh": [6, 6, 1], "largest_force_eV_per_angstrom": 0.056, "relaxation_settled": true, "thickest_mixed_layer_angstrom": 0.0, "contact_atoms": 28, "contact_atoms_over_3.6_angstrom_from_the_semiconductors": 20, "structure_from_the_learned_potential": {"lattice_angstrom": [[3.079, 4.354, 0.0], [-3.079, 4.354, 0.0], [1.535, -2.159, 33.732]], "species": ["Mg", "Mg", "Rh", "Rh", "Rh", "Rh", "Mg", "Mg", "C", "C", "Si", "Si", "Si", "Si", "C", "C", "Si", "C", "Si", "C", "Si", "C", "Si", "C", "Si", "C", "Si", "C", "Si", "C", "Si", "C", "Si", "C", "Si", "C", "Si", "C", "Si", "C", "Si", "C", "Si", "C", "Si", "C", "Si", "C", "C", "C", "Si", "Si", "Si", "Si", "C", "C", "Mg", "Mg", "Rh", "Rh", "Rh", "Rh", "Mg", "Mg", "Mg", "Mg", "Rh", "Rh", "Mg", "Mg", "Rh", "Rh", "Mg", "Mg", "Rh", "Rh"], "cartesian_positions_angstrom": [[-1.536, 2.27, -12.542], [1.543, 2.27, -12.542], [0.003, 0.111, -12.446], [0.003, 4.465, -12.446], [0.005, 2.147, -10.296], [0.005, 6.501, -10.296], [-1.535, 4.35, -10.201], [1.544, 4.35, -10.201], [-0.003, 3.276, -8.431], [-0.003, 7.629, -8.431], [1.538, 2.225, -8.374], [-1.54, 2.225, -8.374], [0.0, 4.36, -6.956], [-0.0, 0.006, -6.956], [-1.54, 5.422, -6.915], [1.539, 5.423, -6.914], [-1.54, 6.534, -5.383], [-0.001, 7.621, -5.397], [-1.54, 2.181, -5.382], [-0.0, 3.268, -5.397], [-3.079, 4.354, -3.848], [-1.539, 5.442, -3.848], [0.0, 4.354, -3.848], [1.539, 5.442, -3.848], [-1.539, 6.531, -2.309], [0.0, 7.619, -2.309], [-1.539, 2.177, -2.309], [0.0, 3.265, -2.309], [-3.079, 4.354, -0.77], [-1.539, 5.442, -0.77], [0.0, 4.354, -0.77], [1.539, 5.442, -0.77], [-1.539, 6.531, 0.77], [0.0, 7.619, 0.77], [-1.539, 2.177, 0.77], [0.0, 3.265, 0.77], [-3.079, 4.354, 2.309], [-1.539, 5.442, 2.309], [0.0, 4.354, 2.309], [1.539, 5.442, 2.309], [-1.539, 6.531, 3.848], [0.0, 7.619, 3.848], [-1.539, 2.177, 3.848], [0.0, 3.265, 3.848], [-3.079, 4.356, 5.383], [-1.54, 5.443, 5.396], [-0.001, 4.356, 5.383], [1.539, 5.443, 5.396], [-0.0, 3.244, 6.913], [-0.0, 7.598, 6.914], [1.539, 2.181, 6.957], [-1.539, 2.181, 6.957], [-0.001, 0.046, 8.374], [-0.001, 4.399, 8.374], [-1.541, 5.45, 8.431], [1.537, 5.45, 8.431], [0.003, 2.175, 10.207], [0.003, 6.529, 10.207], [-1.536, 4.328, 10.297], [1.543, 4.328, 10.297], [1.541, 2.297, 12.448], [-1.538, 2.297, 12.448], [0.001, 0.103, 12.545], [0.001, 4.457, 12.545], [0.0, 6.611, 14.667], [0.0, 2.257, 14.667], [-1.538, 4.433, 14.698], [1.54, 4.433, 14.698], [-0.0, 4.417, 16.867], [-0.0, 0.064, 16.867], [-1.539, 2.236, 16.868], [1.54, 2.236, 16.868], [-0.001, 2.259, 19.068], [-0.001, 6.613, 19.068], [1.539, 4.435, 19.036], [-1.54, 4.435, 19.036]]}, "structure_relaxed_in_r2scan": {"lattice_angstrom": [[3.079, 4.354, 0.0], [-3.079, 4.354, 0.0], [1.537, -2.137, 33.734]], "species": ["Mg", "Mg", "Rh", "Rh", "Rh", "Rh", "Mg", "Mg", "C", "C", "Si", "Si", "Si", "Si", "C", "C", "Si", "C", "Si", "C", "Si", "C", "Si", "C", "Si", "C", "Si", "C", "Si", "C", "Si", "C", "Si", "C", "Si", "C", "Si", "C", "Si", "C", "Si", "C", "Si", "C", "Si", "C", "Si", "C", "C", "C", "Si", "Si", "Si", "Si", "C", "C", "Mg", "Mg", "Rh", "Rh", "Rh", "Rh", "Mg", "Mg", "Mg", "Mg", "Rh", "Rh", "Mg", "Mg", "Rh", "Rh", "Mg", "Mg", "Rh", "Rh"], "cartesian_positions_angstrom": [[-1.537, 2.263, -12.531], [1.542, 2.263, -12.531], [0.003, 0.111, -12.442], [0.003, 4.465, -12.442], [0.002, 2.096, -10.304], [0.002, 6.449, -10.304], [-1.537, 4.314, -10.196], [1.542, 4.314, -10.196], [-0.001, 3.274, -8.431], [-0.001, 7.628, -8.431], [1.539, 2.226, -8.38], [-1.54, 2.226, -8.379], [-0.0, 4.362, -6.946], [0.0, 0.007, -6.946], [-1.54, 5.428, -6.914], [1.54, 5.427, -6.914], [-1.54, 6.538, -5.381], [-0.0, 7.623, -5.393], [-1.539, 2.184, -5.382], [-0.0, 3.27, -5.394], [-3.079, 4.354, -3.848], [-1.539, 5.442, -3.848], [0.0, 4.354, -3.848], [1.539, 5.442, -3.848], [-1.539, 6.531, -2.309], [0.0, 7.619, -2.309], [-1.539, 2.177, -2.309], [0.0, 3.265, -2.309], [-3.079, 4.354, -0.77], [-1.539, 5.442, -0.77], [0.0, 4.354, -0.77], [1.539, 5.442, -0.77], [-1.539, 6.531, 0.77], [0.0, 7.619, 0.77], [-1.539, 2.177, 0.77], [0.0, 3.265, 0.77], [-3.079, 4.354, 2.309], [-1.539, 5.442, 2.309], [0.0, 4.354, 2.309], [1.539, 5.442, 2.309], [-1.539, 6.531, 3.848], [0.0, 7.619, 3.848], [-1.539, 2.177, 3.848], [0.0, 3.265, 3.848], [-3.079, 4.362, 5.382], [-1.54, 5.448, 5.394], [-0.001, 4.362, 5.382], [1.539, 5.448, 5.394], [-0.0, 3.251, 6.914], [-0.0, 7.605, 6.914], [1.539, 2.186, 6.945], [-1.54, 2.186, 6.945], [-0.001, 0.053, 8.378], [-0.001, 4.406, 8.378], [-1.54, 5.454, 8.43], [1.538, 5.454, 8.43], [0.002, 2.144, 10.196], [0.002, 6.498, 10.196], [-1.538, 4.28, 10.304], [1.541, 4.28, 10.304], [1.54, 2.306, 12.443], [-1.538, 2.306, 12.443], [0.001, 0.105, 12.532], [0.001, 4.459, 12.532], [0.001, 6.596, 14.663], [0.001, 2.242, 14.663], [-1.539, 4.42, 14.7], [1.54, 4.42, 14.7], [0.0, 4.392, 16.867], [0.0, 0.038, 16.867], [-1.539, 2.205, 16.867], [1.539, 2.205, 16.867], [-0.0, 2.252, 19.071], [-0.0, 6.605, 19.071], [1.539, 4.429, 19.035], [-1.539, 4.429, 19.035]]}}, {"contact_face": "(100)", "contact_strains_percent": [-0.4, -6.1], "area_angstrom2": 53.6, "formula": "C55Mg24Rh30Si62", "electron_barrier_eV": 0.62, "hole_barrier_eV": 1.6, "interface_energy_J_per_m2": 0.77, "rough_electron_barriers_at_the_semiconductors_upper_and_lower_faces_from_the_field_in_its_middle_eV": [0.7, 0.54], "k_mesh": [4, 4, 1], "largest_force_eV_per_angstrom": 0.072, "relaxation_settled": true, "thickest_mixed_layer_angstrom": 0.0, "contact_atoms": 54, "contact_atoms_over_3.6_angstrom_from_the_semiconductors": 33, "structure_from_the_learned_potential": {"lattice_angstrom": [[6.157, 0.0, 0.0], [0.0, 8.707, 0.0], [2.904, -1.728, 37.659]], "species": ["Rh", "Rh", "Rh", "Rh", "Rh", "Rh", "Mg", "Mg", "Mg", "Mg", "Mg", "Mg", "Rh", "Rh", "Rh", "Rh", "Rh", "Rh", "Si", "Si", "Si", "Si", "Si", "Si", "Si", "C", "Si", "Si", "C", "C", "C", "C", "Si", "C", "Si", "Si", "C", "C", "Si", "C", "C", "Si", "C", "Si", "Si", "Si", "C", "Si", "C", "Si", "C", "Si", "C", "Si", "C", "Si", "C", "Si", "C", "Si", "C", "Si", "C", "Si", "C", "Si", "C", "Si", "C", "Si", "C", "Si", "C", "Si", "C", "Si", "C", "Si", "C", "Si", "C", "Si", "C", "Si", "C", "Si", "C", "Si", "C", "Si", "C", "Si", "C", "Si", "C", "Si", "C", "Si", "C", "Si", "C", "Si", "C", "Si", "C", "Si", "C", "Si", "C", "Si", "C", "Si", "Si", "C", "C", "C", "Si", "Si", "C", "C", "C", "Si", "Si", "C", "Si", "C", "Si", "Si", "C", "Si", "C", "C", "Si", "Si", "Si", "Rh", "Rh", "Rh", "Rh", "Rh", "Rh", "Mg", "Mg", "Mg", "Mg", "Mg", "Mg", "Rh", "Rh", "Rh", "Rh", "Rh", "Rh", "Mg", "Mg", "Mg", "Mg", "Mg", "Mg", "Rh", "Rh", "Rh", "Rh", "Rh", "Rh", "Mg", "Mg", "Mg", "Mg", "Mg", "Mg"], "cartesian_positions_angstrom": [[3.092, 5.114, -16.325], [6.154, 5.113, -16.322], [3.093, 2.149, -16.337], [6.153, 2.148, -16.329], [3.082, 7.949, -16.315], [0.008, 7.95, -16.308], [1.545, 3.649, -14.88], [4.621, 3.647, -14.815], [4.62, 0.662, -14.744], [1.545, 0.673, -14.746], [4.622, 6.552, -14.661], [1.544, 6.541, -14.65], [0.022, 2.171, -13.147], [3.063, 2.172, -13.148], [0.021, 5.032, -12.979], [3.064, 5.035, -12.981], [6.128, 7.974, -12.354], [3.111, 7.974, -12.354], [1.546, 3.536, -11.893], [4.619, 1.162, -11.801], [1.542, 1.018, -11.803], [4.619, 6.245, -11.679], [1.541, 6.331, -11.643], [2.999, 4.41, -10.034], [0.077, 4.412, -10.038], [4.616, 5.394, -10.004], [6.146, 8.642, -9.975], [3.092, 8.643, -9.975], [4.619, 1.026, -9.942], [1.54, 0.981, -9.931], [1.539, 5.575, -9.913], [3.068, 3.266, -8.52], [4.619, 2.199, -8.506], [0.012, 3.267, -8.523], [1.54, 2.172, -8.507], [4.618, 6.49, -8.452], [6.136, 7.586, -8.439], [3.099, 7.586, -8.439], [1.539, 6.563, -8.393], [4.618, 1.115, -6.943], [1.54, 1.092, -6.945], [3.074, 4.343, -6.936], [4.618, 5.417, -6.923], [0.005, 4.343, -6.937], [6.147, 0.015, -6.925], [3.089, 0.015, -6.925], [1.539, 5.433, -6.905], [4.618, 6.527, -5.388], [3.076, 3.261, -5.394], [4.618, 2.181, -5.388], [3.081, 7.622, -5.392], [1.539, 6.533, -5.377], [6.159, 3.261, -5.395], [1.539, 2.173, -5.392], [6.155, 7.622, -5.392], [0.0, 0.0, -3.848], [4.618, 5.442, -3.848], [0.0, 4.354, -3.848], [4.618, 1.088, -3.848], [3.079, 0.0, -3.848], [1.539, 5.442, -3.848], [3.079, 4.354, -3.848], [1.539, 1.088, -3.848], [1.539, 2.177, -2.309], [0.0, 7.619, -2.309], [1.539, 6.531, -2.309], [0.0, 3.265, -2.309], [4.618, 2.177, -2.309], [3.079, 7.619, -2.309], [4.618, 6.531, -2.309], [3.079, 3.265, -2.309], [3.079, 4.354, -0.77], [1.539, 1.088, -0.77], [3.079, 0.0, -0.77], [1.539, 5.442, -0.77], [6.157, 4.354, -0.77], [4.618, 1.088, -0.77], [6.157, 0.0, -0.77], [4.618, 5.442, -0.77], [4.618, 6.531, 0.77], [3.079, 3.265, 0.77], [4.618, 2.177, 0.77], [3.079, 7.619, 0.77], [1.539, 6.531, 0.77], [0.0, 3.265, 0.77], [1.539, 2.177, 0.77], [0.0, 7.619, 0.77], [0.0, 0.0, 2.309], [4.618, 5.442, 2.309], [0.0, 4.354, 2.309], [4.618, 1.088, 2.309], [3.079, 0.0, 2.309], [1.539, 5.442, 2.309], [3.079, 4.354, 2.309], [1.539, 1.088, 2.309], [1.539, 2.177, 3.848], [0.0, 7.619, 3.848], [1.539, 6.531, 3.848], [0.0, 3.265, 3.848], [4.618, 2.177, 3.848], [3.079, 7.619, 3.848], [4.618, 6.531, 3.848], [3.079, 3.265, 3.848], [3.078, 4.346, 5.414], [1.542, 1.096, 5.393], [3.08, 0.004, 5.386], [1.54, 5.434, 5.383], [0.0, 4.35, 5.378], [4.615, 1.097, 5.392], [-0.001, 0.005, 5.387], [4.617, 5.432, 5.385], [1.548, 6.53, 6.906], [4.612, 6.518, 6.918], [6.156, 3.265, 6.91], [-0.002, 7.6, 6.915], [3.086, 7.612, 6.919], [4.615, 2.188, 6.94], [1.539, 2.179, 6.947], [3.073, 3.271, 7.002], [1.547, 1.05, 8.434], [4.633, 1.08, 8.435], [6.149, 0.001, 8.434], [6.145, 4.348, 8.434], [1.528, 5.448, 8.464], [3.092, 0.018, 8.451], [4.617, 5.432, 8.476], [3.091, 4.334, 8.619], [1.486, 6.726, 9.857], [0.116, 3.214, 9.895], [4.575, 6.593, 9.944], [3.058, 7.683, 9.989], [6.089, 7.697, 10.012], [4.809, 1.904, 10.145], [1.479, 1.87, 10.15], [1.242, 4.478, 10.919], [3.192, 3.367, 10.983], [3.016, 0.481, 11.497], [6.069, 0.475, 11.547], [2.927, 6.219, 11.683], [6.076, 6.228, 11.746], [5.849, 3.301, 12.02], [1.448, 1.892, 13.311], [1.44, 7.74, 13.356], [4.459, 7.727, 13.365], [4.372, 1.821, 13.404], [4.371, 4.794, 13.423], [1.4, 4.789, 13.564], [6.019, 0.452, 14.932], [5.956, 3.299, 14.944], [5.981, 6.273, 14.94], [2.93, 6.272, 14.986], [2.902, 0.447, 14.992], [2.916, 3.304, 15.042], [4.472, 7.714, 16.563], [4.47, 4.794, 16.556], [4.471, 1.873, 16.591], [1.359, 7.7, 16.565], [1.348, 4.793, 16.557], [1.349, 1.888, 16.586], [5.994, 0.436, 18.179], [5.986, 6.246, 18.144], [5.986, 3.343, 18.173], [2.908, 0.436, 18.158], [2.914, 6.247, 18.123], [2.91, 3.343, 18.147], [4.444, 7.689, 19.745], [4.443, 4.798, 19.728], [4.443, 1.895, 19.751], [1.377, 7.683, 19.742], [1.378, 4.802, 19.722], [1.377, 1.898, 19.752]]}, "structure_relaxed_in_r2scan": {"lattice_angstrom": [[6.157, 0.0, 0.0], [0.0, 8.707, 0.0], [2.911, -1.736, 37.729]], "species": ["Rh", "Rh", "Rh", "Rh", "Rh", "Rh", "Mg", "Mg", "Mg", "Mg", "Mg", "Mg", "Rh", "Rh", "Rh", "Rh", "Rh", "Rh", "Si", "Si", "Si", "Si", "Si", "Si", "Si", "C", "Si", "Si", "C", "C", "C", "C", "Si", "C", "Si", "Si", "C", "C", "Si", "C", "C", "Si", "C", "Si", "Si", "Si", "C", "Si", "C", "Si", "C", "Si", "C", "Si", "C", "Si", "C", "Si", "C", "Si", "C", "Si", "C", "Si", "C", "Si", "C", "Si", "C", "Si", "C", "Si", "C", "Si", "C", "Si", "C", "Si", "C", "Si", "C", "Si", "C", "Si", "C", "Si", "C", "Si", "C", "Si", "C", "Si", "C", "Si", "C", "Si", "C", "Si", "C", "Si", "C", "Si", "C", "Si", "C", "Si", "C", "Si", "C", "Si", "C", "Si", "Si", "C", "C", "C", "Si", "Si", "C", "C", "C", "Si", "Si", "C", "Si", "C", "Si", "Si", "C", "Si", "C", "C", "Si", "Si", "Si", "Rh", "Rh", "Rh", "Rh", "Rh", "Rh", "Mg", "Mg", "Mg", "Mg", "Mg", "Mg", "Rh", "Rh", "Rh", "Rh", "Rh", "Rh", "Mg", "Mg", "Mg", "Mg", "Mg", "Mg", "Rh", "Rh", "Rh", "Rh", "Rh", "Rh", "Mg", "Mg", "Mg", "Mg", "Mg", "Mg"], "cartesian_positions_angstrom": [[3.096, 5.123, -16.365], [6.142, 5.123, -16.358], [3.096, 2.154, -16.371], [6.142, 2.148, -16.356], [3.062, 7.954, -16.339], [0.02, 7.96, -16.328], [1.544, 3.655, -14.903], [4.616, 3.654, -14.827], [4.614, 0.672, -14.769], [1.546, 0.69, -14.764], [4.617, 6.553, -14.699], [1.544, 6.535, -14.674], [0.028, 2.186, -13.142], [3.053, 2.189, -13.132], [0.036, 5.051, -13.002], [3.046, 5.046, -12.982], [6.134, 7.985, -12.382], [3.104, 7.985, -12.388], [1.528, 3.559, -11.848], [4.622, 1.192, -11.79], [1.539, 1.025, -11.794], [4.623, 6.206, -11.686], [1.537, 6.338, -11.632], [2.977, 4.4, -10.026], [0.107, 4.398, -10.023], [4.621, 5.37, -10.012], [6.147, 8.641, -9.978], [3.092, 8.642, -9.979], [4.62, 1.04, -9.94], [1.54, 0.986, -9.932], [1.542, 5.602, -9.912], [3.064, 3.271, -8.5], [4.619, 2.208, -8.498], [0.018, 3.27, -8.498], [1.541, 2.169, -8.499], [4.619, 6.475, -8.452], [6.131, 7.583, -8.439], [3.107, 7.583, -8.44], [1.541, 6.571, -8.39], [4.619, 1.117, -6.94], [1.54, 1.086, -6.942], [3.074, 4.344, -6.931], [4.619, 5.414, -6.916], [0.007, 4.344, -6.93], [6.144, 0.013, -6.93], [3.094, 0.013, -6.93], [1.54, 5.437, -6.902], [4.618, 6.526, -5.389], [3.075, 3.26, -5.39], [4.618, 2.179, -5.389], [3.082, 7.622, -5.392], [1.54, 6.532, -5.378], [6.161, 3.26, -5.39], [1.54, 2.168, -5.392], [6.155, 7.622, -5.392], [0.0, 0.0, -3.848], [4.618, 5.442, -3.848], [0.0, 4.354, -3.848], [4.618, 1.088, -3.848], [3.079, 0.0, -3.848], [1.539, 5.442, -3.848], [3.079, 4.354, -3.848], [1.539, 1.088, -3.848], [1.539, 2.177, -2.309], [0.0, 7.619, -2.309], [1.539, 6.531, -2.309], [0.0, 3.265, -2.309], [4.618, 2.177, -2.309], [3.079, 7.619, -2.309], [4.618, 6.531, -2.309], [3.079, 3.265, -2.309], [3.079, 4.354, -0.77], [1.539, 1.088, -0.77], [3.079, 0.0, -0.77], [1.539, 5.442, -0.77], [6.157, 4.354, -0.77], [4.618, 1.088, -0.77], [6.157, 0.0, -0.77], [4.618, 5.442, -0.77], [4.618, 6.531, 0.77], [3.079, 3.265, 0.77], [4.618, 2.177, 0.77], [3.079, 7.619, 0.77], [1.539, 6.531, 0.77], [0.0, 3.265, 0.77], [1.539, 2.177, 0.77], [0.0, 7.619, 0.77], [0.0, 0.0, 2.309], [4.618, 5.442, 2.309], [0.0, 4.354, 2.309], [4.618, 1.088, 2.309], [3.079, 0.0, 2.309], [1.539, 5.442, 2.309], [3.079, 4.354, 2.309], [1.539, 1.088, 2.309], [1.539, 2.177, 3.848], [0.0, 7.619, 3.848], [1.539, 6.531, 3.848], [0.0, 3.265, 3.848], [4.618, 2.177, 3.848], [3.079, 7.619, 3.848], [4.618, 6.531, 3.848], [3.079, 3.265, 3.848], [3.078, 4.346, 5.416], [1.542, 1.096, 5.391], [3.08, 0.005, 5.386], [1.54, 5.435, 5.38], [-0.0, 4.35, 5.381], [4.615, 1.098, 5.389], [-0.001, 0.007, 5.386], [4.616, 5.434, 5.384], [1.543, 6.532, 6.901], [4.614, 6.523, 6.915], [6.155, 3.27, 6.914], [0.001, 7.606, 6.914], [3.084, 7.612, 6.916], [4.614, 2.187, 6.94], [1.54, 2.179, 6.949], [3.074, 3.275, 6.996], [1.549, 1.053, 8.441], [4.634, 1.075, 8.435], [6.153, 0.003, 8.435], [6.132, 4.354, 8.436], [1.521, 5.459, 8.458], [3.093, 0.014, 8.448], [4.612, 5.449, 8.474], [3.082, 4.342, 8.613], [1.487, 6.735, 9.863], [0.094, 3.208, 9.894], [4.58, 6.604, 9.948], [3.064, 7.694, 10.006], [6.095, 7.714, 10.035], [4.803, 1.874, 10.15], [1.472, 1.866, 10.172], [1.229, 4.439, 10.927], [3.216, 3.414, 10.928], [3.037, 0.511, 11.475], [6.085, 0.49, 11.546], [2.923, 6.217, 11.662], [6.087, 6.219, 11.708], [5.826, 3.29, 12.026], [1.457, 1.899, 13.29], [1.444, 7.737, 13.335], [4.46, 7.734, 13.351], [4.38, 1.802, 13.424], [4.365, 4.805, 13.409], [1.4, 4.79, 13.55], [6.046, 0.463, 14.926], [5.953, 3.295, 14.928], [5.974, 6.269, 14.927], [2.934, 6.27, 14.994], [2.887, 0.451, 15.001], [2.923, 3.302, 15.04], [4.481, 7.719, 16.549], [4.476, 4.789, 16.552], [4.475, 1.87, 16.585], [1.354, 7.693, 16.559], [1.344, 4.792, 16.546], [1.349, 1.894, 16.588], [5.998, 0.44, 18.194], [5.982, 6.245, 18.155], [5.99, 3.34, 18.19], [2.908, 0.435, 18.164], [2.922, 6.248, 18.119], [2.911, 3.341, 18.152], [4.444, 7.692, 19.776], [4.44, 4.792, 19.76], [4.441, 1.895, 19.793], [1.381, 7.673, 19.775], [1.384, 4.809, 19.755], [1.384, 1.897, 19.786]]}}], "notes_on_the_results": {"notes": ["the search could add or remove atoms at the chemical potentials given, as if from a reservoir, and the interface energy includes what that gained; had the two crystals been their only source, with pure elements left over, the same cells would give 1.33 J/m², or less if those elements reacted in turn"]}, "run_times": ["structure search with the learned potential PET-MAD, 3 runs (76 to 171 atoms): 325 to 1,031 s each on 16 vCPUs (AMD EPYC).", "r²SCAN relaxation in our DFT code, 2 runs (76 to 171 atoms): 74 to 100 s each on 16 vCPUs (Intel Xeon).", "r²SCAN single point in our DFT code (76 atoms): 191 s on 16 vCPUs (Intel Xeon).", "r²SCAN single point in our DFT code (171 atoms): 287 s on 16 vCPUs (Intel Xeon)."]}